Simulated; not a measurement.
{"formula": "CsBiVCl6", "space_group": "P312", "property": "electric field gradients and quadrupole couplings", "method": {"name": "r²SCAN+U+rVV10 (U = 1 eV on V)", "program": "dft", "known_error": "In our tests on 74 crystals, none a known magnet or with a U, 83 quadrupole couplings lay typically 10% from the measured ones, but small ones can be far off, and in four salts with nearly degenerate d orbitals Fe's Mössbauer splittings were mostly 1.6 to 3 times too large."}, "notes": ["The gradients are for atoms at rest. Vzz is the tensor's principal value of largest size. A coupling is the size of eQVzz/h, for the isotope's tabulated quadrupole moment Q (Stone, IAEA, INDC(NDS)-0833, 2021, and for Bi arXiv:2503.19488). The gradients are calculated with harder PAW data than usual, which can change the gradients at elements other than Bi by about a tenth.", "Spin–orbit coupling is left out, which can move the gradients at and beside Bi. In our tests it moved some heavy elements' by next to nothing, and Bi's in Bi₂Se₃ by over half.", "The gradients are those of the magnetic state, whose order, uneven filling of the orbitals or slight distortion can give a site a gradient or an asymmetry that the structure's symmetry forbids. Where it makes a site's atoms differ, the largest is given. An NQR line leaves out the hyperfine field of that order, which would split it.", "The remaining notes are on the crystal's structure and ground state.", "In our tests on five chlorides and bromides, the gap in r²SCAN with a U was up to 1.5 eV too narrow.", "With spin–orbit coupling a gap in r²SCAN+U+rVV10 is usually too narrow, so it needn't be nearer the real one than the gap without.", "r²SCAN+U+rVV10 can choose the wrong magnetic order, or give one to a crystal that really has none."], "caution": "The crystal's structure or ground state is in some doubt; see the notes after the results.", "values": {"sites": {"Cs": {"Vzz_1e21_V_per_m2": -6.33, "asymmetry": 0.0, "isotope": "133Cs", "quadrupole_coupling_size_MHz": 0.525, "highest_NQR_line_MHz": 0.112}, "Bi": {"Vzz_1e21_V_per_m2": 5.07, "asymmetry": 0.0, "Vzz_axis": "along c", "isotope": "209Bi", "quadrupole_coupling_size_MHz": 51.7, "highest_NQR_line_MHz": 8.62}, "V": {"Vzz_1e21_V_per_m2": 0.098, "asymmetry": 0.0, "isotope": "51V", "quadrupole_coupling_size_MHz": 0.123, "highest_NQR_line_MHz": 0.026}, "Cl": {"Vzz_1e21_V_per_m2": -7.92, "asymmetry": 0.76, "isotope": "35Cl", "quadrupole_coupling_size_MHz": 15.6, "highest_NQR_line_MHz": 8.54}}}, "structure": {"cell": {"a": 6.754, "c": 7.691}, "sites": [["Cs", "1a", 0, 0, 0], ["Bi", "1d", "1/3", "2/3", 0.5], ["V", "1f", "2/3", "1/3", 0.5], ["Cl", "6l", 0.3788, 0.0239, 0.3069]], "relaxed_in": "r²SCAN+U+rVV10 (U = 1 eV on V)", "starting_structure": "a calculated one from the Alexandria database"}, "ground_state": {"method": "r²SCAN+U+rVV10", "program": "dft", "energy_above_hull_meV_per_atom": 50, "magnetic_order": "ferromagnetic", "kind_of_order_is_decided_in_this_method": false}, "notes_on_the_results": {"notes": ["By Löwdin's projections, Bi's p orbital along the axis of Vzz holds 0.59 electrons, and the two across it 0.61 each on average. These counts move charge from anions to cations, so they compare only between sites with like neighbours, and to about 0.03 electron. In our tests an imbalance of under 0.2 electron followed the gradient poorly.", "The remaining notes are on the crystal's structure and ground state.", "The magnetic order is undecided, since the lowest states are too close to rank with confidence.", "The gap depends on the order: in r²SCAN+U+rVV10 and on the same k-points, another state, with opposed spins and no net moment, has a gap that is 0.09 eV wider."]}, "run_times": {"this_property": ["r²SCAN+U+rVV10 single point with electric field gradients (9 atoms, 192 k-points, spin-polarised, 800 eV cutoff): 63 s on 16 vCPUs (Intel Xeon).", "r²SCAN+U+rVV10 single point (9 atoms, 192 k-points, spin-polarised): 45 s on 16 vCPUs (Intel Xeon).", "Together these used 29 vCPU-minutes."]}}